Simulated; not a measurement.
{"formula": "Ti2MnGe2", "space_group": "P4/mbm", "property": "magnetic moments under pressure", "method": {"name": "r²SCAN, from cells of slightly less and more volume with the shape and atoms relaxed, at 0 K", "program": "dft", "known_error": "In our tests of r²SCAN on three strongly magnetic metals, the net moment's fall with pressure was within 12% of the measured one in two of them, but three times too small in YFe₂, and in 29 crystals whose d ln m/d ln V was 1 or more, another meta-GGA found no magnetic order in half, and typically differed by a factor of two in the rest."}, "notes": ["The remaining notes are on the crystal's structure and ground state.", "r²SCAN can give a metal moments that are too large, or that the real one lacks, and can choose the wrong order."], "values": {"log_moment_slope_with_log_volume": 1.26, "hydrostatic_bulk_modulus_GPa": 122}, "structure": {"cell": {"a": 6.53, "c": 3.656}, "sites": [["Ti", "4g", 0.1698, 0.6698, 0], ["Mn", "2b", 0, 0, 0.5], ["Ge", "4h", 0.3654, 0.8654, 0.5]], "relaxed_in": "r²SCAN", "starting_structure": "a calculated one from the Alexandria database"}, "ground_state": {"method": "r²SCAN", "program": "dft", "energy_above_hull_meV_per_atom": 54, "magnetic_order": "ferromagnetic"}, "notes_on_the_results": {"notes": ["With 2% less and more volume (steps of 0.02 in ln V), and the shape and atoms relaxed, in the same magnetic order, the pressure changes by +2.54 and −2.33 GPa, which is a bulk modulus of 122 GPa. Each 1% of volume changes a by 0.34% and c by 0.32%.", "The integral of the spin density's size, which is 1.02 μB per atom, changes by −2.53% when squeezed and by +2.50% when stretched, so d ln m/d ln V is 1.26. The net moment changes by −0.014 and +0.009 μB per formula unit."]}, "run_times": {"this_property": ["r²SCAN relaxation in a fixed cell, 7 runs (10 atoms, 576 k-points, spin-polarised): from 9 s (1 step) to 45 s (2 steps) on 16 vCPUs, summing to 3.3 min."]}}